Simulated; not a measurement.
{"formula": "LiIO3", "space_group": "P6_3", "property": "piezoelectric response", "method": {"name": "r²SCAN, from the Berry phases and stresses of strained cells, the Born charges and the vibrations at Γ, at 0 K", "program": "dft", "known_error": "In our tests of r²SCAN on three crystals like wurtzite, d₃₃ was 2 to 20% from the measured one, and a soft crystal's coefficients, or those whose electrons' and atoms' parts largely cancel, can be much further off."}, "notes": ["The coefficients are the independent ones of one domain, in Voigt's notation, with x along a and y in the plane of a and b. e is for a held strain, and d for a free crystal. Both change sign in the inverted crystal.", "The values leave out spin–orbit coupling.", "The remaining notes are on the crystal's structure and ground state.", "The gap in r²SCAN is typically 20 to 30% too narrow, by our tests."], "values": {"largest_longitudinal_e_C_per_m2": 1.37, "largest_longitudinal_d_pC_per_N": 27.9, "largest_shear_d_pC_per_N": 55.8, "size_of_hydrostatic_d_pC_per_N": 28.2, "largest_longitudinal_g_mV_m_per_N": 268, "largest_thickness_coupling_k2_percent": 35.2, "largest_shear_thickness_coupling_k2_percent": 43.0, "largest_clamped_film_e31f_C_per_m2": 0.65, "largest_harvesting_figure_GPa": 5.6, "e_C_per_m2": {"e14": 0.03, "e15": 0.99, "e31": 0.82, "e33": 1.08}, "d_pC_per_N": {"d14": 2.0, "d15": 55.8, "d31": 5.4, "d33": 17.5}, "elastic_constants_GPa": {"C11": 89.7, "C12": 34.2, "C13": 8.7, "C33": 56.4, "C44": 17.7}}, "measured": ["Measured: C11 83 GPa (α, hexagonal, single crystal, 293 K, ultrasonic).", "Measured: C12 31.9 GPa (α, single crystal, constant electric field).", "Measured: C12 39 GPa (α, hexagonal, single crystal, 293 K, ultrasonic).", "Measured: C12 31.84 GPa (hexagonal, single crystal, 298 K, constant electric field).", "Measured: C13 20.8 GPa (α, single crystal).", "Measured: C33 57 GPa (α, hexagonal, single crystal, 293 K, ultrasonic).", "Measured: C33 55.9 GPa (α, single crystal, constant electric field).", "Measured: C44 18 GPa (α, hexagonal, single crystal, 293 K, ultrasonic).", "Measured: C44 18 GPa (α, single crystal, constant electric field).", "Measured: piezoelectric coefficient d15 55.5 pC/N (α, single crystal).", "Measured: piezoelectric coefficient d31 3.5 pC/N (α, single crystal).", "Measured: piezoelectric coefficient d33 48.5 pC/N (α, single crystal).", "Measured: piezoelectric coefficient e15 0.85 C/m² (point group 6, single crystal).", "Measured: piezoelectric coefficient e33 1.03 C/m² (point group 6, single crystal)."], "structure": {"cell": {"a": 5.477, "c": 5.142}, "sites": [["Li", "2a", 0, 0, 0], ["I", "2b", "1/3", "2/3", 0.0716], ["O", "6c", 0.0956, 0.7551, 0.2376]], "relaxed_in": "r²SCAN", "starting_structure": "a measured one from the Crystallography Open Database"}, "ground_state": {"method": "r²SCAN", "program": "dft", "energy_above_hull_meV_per_atom": 0, "magnetic_order": "none"}, "notes_on_the_results": {"notes": ["The longitudinal e is largest in size along any direction 42° from c, at +1.37 C/m². Of that, 0.00 comes from the electrons with the atoms held, and +1.37 from the atoms' shifts.", "A plate's most nearly longitudinal thickness vibration has a coupling k² of up to 35.2%, with the plate's normal along any direction 34° from c. Along it, the static permittivity with the cell held is 6.9, and the stiffness against stretching is 54 GPa. A shear thickness vibration's k² is up to 43.0%, with the normal along any direction normal to c. Its motion is along (x, y, z) = (0.00, 0.00, 1.00) if the normal lies along x, with an e of 0.99 C/m² in size and a stiffness at zero field of 17.7 GPa. The static permittivity along that normal is 8.3.", "In a film that its substrate holds in the plane, the transverse coefficient e₃₁,f, which is the charge on its faces for a stretch in the plane, is up to 0.65 C/m² in size, with the film's normal along c. With that normal, e₃₁,f is +0.65 C/m² for any stretch in the plane. Of the +0.65, +0.15 comes from the electrons with the atoms held, and +0.50 from the atoms' shifts, to which the vibration at 790 cm⁻¹ (94% O, by kinetic energy) gives +0.38. The harvesting figure e₃₁,f²/ε is up to 5.6 GPa, with the normal along c, where the film's relative permittivity is 8.6.", "In size, the largest longitudinal d is 27.9 pC/N, along any direction 47° from c. The largest voltage coefficient g of a plate with electrodes on its faces, which is d over the free crystal's permittivity, both along its normal, is 268 mV m/N, along any direction 39° from c. The largest shear coefficient of any cut is 55.8 pC/N in size, with the field along any direction normal to c, and the shear in a plane that contains the field. The hydrostatic coefficient, which is the polarisation that an equal pressure on all sides gives, is 28.2 pC/N in size. For a field along the polar axis, in whichever sense gives the larger result, the least of the three principal strain coefficients is 5.4 pC/N, so the crystal swells in every direction."]}, "run_times": {"this_property": ["r²SCAN DFPT Γ-point phonons, permittivity and Born charges with their ground state (10 atoms, 5×5×5 k-mesh, further k-points of its own for the field's response): 15 s on 16 vCPUs (AMD EPYC).", "r²SCAN single point with Berry-phase polarisation, 5 runs (10 atoms, 5×5×5 k-mesh): 6 to 13 s each on 4 vCPUs (AMD EPYC), summing to 45 s.", "Together these used 7.0 vCPU-minutes."]}}